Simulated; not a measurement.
{"formula": "BaCuHgF6", "space_group": "C2", "property": "a calculation that gave no result", "of": {"calculation": "magnetocrystalline anisotropy", "settings": {"functional": "r2SCAN", "self-consistent": false}}, "method": {"name": "magnetocrystalline anisotropy, for the crystal as relaxed in r²SCAN+U (U = 3 eV on Cu)", "program": "dft"}, "notes": ["The remaining notes are on the crystal's structure and ground state.", "In our tests on five chlorides and bromides, the gap in r²SCAN with a U was up to 1.5 eV too narrow. We have tested no fluoride, whose gap may be several eV too narrow.", "r²SCAN+U can choose the wrong magnetic order, or give one to a crystal that really has none."], "caution": "The crystal's structure or ground state is in some doubt; see the notes after the results.", "structure": {"cell": {"a": 6.017, "b": 8.762, "c": 5.804, "beta": 96.8}, "sites": [["Ba", "2a", 0, 0, 0], ["Cu", "2b", 0, 0.298, 0.5], ["Hg", "2b", 0, 0.6754, 0.5], ["F", "4c", 0.1677, 0.4498, 0.6746], ["F", "4c", 0.1695, 0.1472, 0.6789], ["F", "4c", 0.2236, 0.7712, 0.7881]], "relaxed_in": "r²SCAN+U (U = 3 eV on Cu)", "starting_structure": "a calculated one from the Alexandria database"}, "ground_state": {"method": "r²SCAN+U", "program": "dft", "energy_above_hull_meV_per_atom": 62, "magnetic_order": "ferromagnetic", "kind_of_order_is_decided_in_this_method": false}, "notes_on_the_results": {"notes": ["The anisotropy is not settled, since second variation couldn't be solved, and self-consistent runs alone aren't made for an order of so low a symmetry. The finest k-mesh has 63 points, with a smearing of 0.05 eV.", "The remaining notes are on the crystal's structure and ground state.", "The magnetic order is undecided, since the lowest states are too close to rank with confidence."]}, "run_times": {"this_calculation": ["r²SCAN single point with force-theorem magnetic anisotropy, stopped by an error (9 atoms, 63 k-points, spin-polarised): 29 s on 16 vCPUs (Intel Xeon).", "r²SCAN single point (9 atoms, 63 k-points, spin-polarised): 52 s on 4 vCPUs (Intel Xeon).", "pymatgen, Ewald sums of magnetic dipoles: 1 s on 4 vCPUs (AMD EPYC).", "Together these used 11 vCPU-minutes."]}}